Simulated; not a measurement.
{"material": "amorphous SiO₂/largely crystalline HfO₂ with an oxide layer of 75% Nb and 25% Ac", "family": "dipole layers between amorphous silica and largely crystalline hafnia", "design": {"dopant": "Ac", "codopant": "Nb", "share": 75}, "added_cations_1e14_per_cm2": {"Ac": 1.81, "Nb": 5.44}, "method": "Learned potentials made this structure. NEP89 quenched the two films, and PET-MAD relaxed them, and then, with every mass set to 25 u, melted the middle of the stack at 5000 K, held it at 3200 K for 4.5 ps, cooled it to 1400 K in 9 ps and then to 100 K, and relaxed it. r²SCAN at 500 eV (PAW, Γ point, dipole correction) then relaxed it for up to 12 steps, towards 0.12 eV/Å. Atoms tagged 0 stayed where the potentials put them, and those tagged 2 moved as one body. The undoped stacks' and crystalline oxides' values were calculated beforehand in the DFT code, with the same PAW files. A threshold shift is the vacuum step of a blank, which is the same stack with a layer of HfO₂, less this stack's.", "check_against_measurements": "This method missed its check: for six elements, differences between mean shifts were 0.32 V off, where 0.25 was allowed and predicting no change gives 0.44. That supports a large change's direction, and not its size. The other quantities are unchecked. No measured shift was compared for Ac. No measured shift was compared for Nb.", "limits": "There is no silicon channel, gate metal or fixed charge, and the layer was put at the interface by hand. The potentials have no explicit long-range electrostatics. PET-MAD's energies favour large dipoles more than r²SCAN's do, so it probably exaggerates differences between layers. The slab's free faces can set its gap. The melt's height is fixed by an assumed volume for each oxide, which the added thickness mostly repeats.", "note": "This is one small glass. Its step scatters from glass to glass by 0.6 to 1.2 V, depending on the layer, so only the mean of many is a prediction. A state's shares are as the DFT code divides it among the atoms, and another division would give other shares.", "zero_of_the_shifts": "The blank only adds HfO₂ to HfO₂, which should shift nothing, yet its vacuum step lies 0.26 ± 0.05 V from that of the stack with no layer, for an unknown cause. So the zero of these shifts is unsure by about that much, and those from the blank were mostly more negative than the measured ones. This layer's mean shift is negative from the blank and positive from the stack with no layer, so the calculation doesn't show which way it moves a threshold.", "threshold_shift_of_all_cells_V": {"mean": -0.181, "standard_error": 0.074, "cells": 128, "mean_from_the_stack_with_no_layer": 0.084}, "r2SCAN": {"vacuum_step_hafnia_less_silica_eV": -2.766, "slab_gap_eV": 2.701, "highest_filled_state_shares": {"O": 0.95, "Si": 0.04, "Hf": 0.0, "Ac": 0.0, "Nb": 0.01}, "lowest_empty_state_shares": {"O": 0.32, "Si": 0.0, "Hf": 0.07, "Ac": 0.0, "Nb": 0.6}, "threshold_shift_V": 2.018, "largest_force_left_eV_per_angstrom": 0.084, "dopants": {"Ac": {"effective_coordination_number": 6.26, "oxygen_bond_angstrom": 2.566, "share_of_its_oxygens_on_Si": 0.33, "share_of_its_oxygens_on_Hf": 0.47}, "Nb": {"effective_coordination_number": 4.94, "oxygen_bond_angstrom": 1.927, "share_of_its_oxygens_on_Si": 0.21, "share_of_its_oxygens_on_Hf": 0.57}}, "Si_O_Si_bridges": 45, "oxygens_on_one_Si": 7, "O_O_bonds": 0}, "structure_from_the_learned_potentials": {"cell_angstrom": [10.5, 10.5, 30.0], "elements": "O Si Si O Si Si O O O O O O O O Si Si O Si O O Si O Si O O O O O O O O O Si Si Si Si O Si O O O O O O O O O Si Si Si O O Si O Si Si Si O O Si O Si O O O O O O O O Si O O O O Hf O Hf Hf O O Hf O O Hf O O O O O O O O O Hf O O O O Hf Hf O Hf Hf Hf O O Hf O Hf O O Hf Hf Hf O Hf O Hf Hf O Hf O O O O O O O O O O O O Hf O O Hf O O Hf Hf O O Ac O O O O O O O O O Nb O O Nb Nb Nb Nb O O O Nb O Ac O O O", "tags": "00111101010010011110101010000111100000111001111110000100010111100000100121211221211121122222111212121221122221222221121211111112212111122221121211111111111111111111111111", "positions_angstrom": [[3.792, 8.636, 7.747], [7.759, 6.128, 6.014], [9.375, 1.098, 9.421], [5.192, 3.46, 15.053], [0.011, 8.718, 9.006], [2.031, 9.576, 11.11], [2.529, 9.743, 5.818], [4.047, 5.212, 9.927], [0.84, 8.974, 7.622], [9.68, 7.332, 9.09], [9.82, 1.981, 8.15], [0.315, 0.647, 6.13], [9.547, 9.999, 9.182], [5.934, 2.507, 5.724], [5.158, 8.145, 8.489], [8.286, 2.324, 13.02], [8.171, 3.457, 11.908], [3.202, 1.182, 9.127], [2.688, 1.838, 15.437], [5.305, 6.587, 8.106], [0.531, 1.459, 11.972], [7.894, 6.068, 7.625], [4.718, 5.212, 11.39], [7.062, 10.428, 5.678], [5.779, 0.593, 10.576], [6.581, 5.103, 5.566], [7.075, 1.338, 7.876], [5.059, 8.904, 5.441], [7.426, 7.683, 5.605], [4.993, 8.236, 10.085], [4.005, 1.532, 12.277], [7.954, 1.371, 10.065], [7.385, 4.113, 10.625], [0.003, 4.905, 6.153], [1.467, 10.311, 6.903], [2.9, 5.617, 5.947], [6.392, 8.9, 7.746], [5.436, 4.038, 6.032], [0.982, 6.893, 17.315], [4.465, 6.596, 12.162], [6.338, 3.151, 9.834], [0.161, 3.307, 6.0], [8.515, 2.015, 5.827], [6.33, 5.135, 11.334], [3.037, 8.659, 11.958], [0.006, 1.612, 10.496], [2.87, 2.505, 10.08], [7.915, 2.177, 15.97], [6.321, 1.562, 9.305], [7.073, 1.446, 6.258], [10.377, 5.223, 7.752], [4.625, 1.343, 8.456], [3.629, 8.592, 6.111], [8.548, 4.92, 9.802], [6.535, 8.962, 6.107], [9.963, 1.967, 6.53], [4.356, 5.309, 8.371], [1.204, 0.012, 12.17], [9.2, 5.596, 5.432], [3.116, 2.714, 11.663], [2.986, 10.444, 10.164], [4.515, 8.104, 11.627], [9.834, 1.74, 13.053], [1.372, 5.433, 5.479], [4.016, 4.548, 5.36], [2.956, 5.472, 7.573], [5.168, 4.098, 7.647], [2.117, 0.875, 7.977], [9.224, 1.164, 15.997], [3.246, 7.139, 5.54], [9.157, 5.873, 8.605], [7.208, 1.141, 12.932], [4.324, 7.519, 24.64], [6.197, 4.146, 18.981], [0.827, 10.333, 24.595], [6.203, 0.217, 20.505], [4.064, 6.635, 16.683], [0.826, 3.713, 23.105], [4.327, 8.965, 23.118], [9.624, 4.229, 19.099], [6.078, 5.128, 22.623], [2.542, 5.422, 20.559], [4.41, 1.263, 20.643], [7.972, 9.263, 20.734], [4.326, 3.712, 23.107], [0.823, 6.594, 20.735], [10.409, 9.78, 18.695], [6.078, 10.378, 22.633], [0.826, 5.078, 24.58], [7.824, 10.332, 24.594], [7.828, 5.08, 24.58], [2.576, 5.127, 22.624], [7.823, 4.062, 20.982], [1.076, 10.152, 16.446], [2.614, 0.273, 20.587], [7.824, 2.275, 24.636], [4.223, 4.004, 20.766], [7.824, 7.519, 24.638], [7.932, 3.266, 17.145], [6.075, 6.375, 24.21], [7.554, 7.986, 18.998], [4.324, 2.273, 24.638], [0.826, 8.966, 23.12], [4.552, 2.694, 19.082], [7.9, 2.861, 19.305], [2.577, 2.598, 22.823], [9.576, 7.852, 22.828], [7.826, 8.966, 23.119], [9.575, 10.378, 22.638], [6.006, 5.441, 20.538], [6.075, 7.852, 22.827], [2.575, 10.379, 22.636], [9.575, 6.373, 24.21], [9.574, 1.131, 24.219], [2.576, 6.374, 24.21], [0.867, 9.277, 20.963], [9.516, 5.602, 20.552], [0.826, 2.275, 24.635], [9.624, 0.173, 20.487], [6.075, 1.127, 24.217], [5.918, 9.314, 19.072], [4.314, 8.098, 19.455], [2.082, 4.901, 15.632], [2.699, 9.546, 18.923], [0.871, 3.987, 21.008], [6.281, 1.644, 19.006], [0.805, 1.381, 20.744], [9.575, 2.6, 22.824], [4.33, 10.331, 24.592], [9.645, 8.398, 15.734], [4.327, 5.078, 24.58], [7.731, 6.572, 20.589], [4.28, 1.34, 17.367], [2.519, 1.896, 19.146], [0.969, 8.054, 19.251], [9.577, 5.127, 22.622], [6.074, 2.599, 22.824], [7.825, 3.714, 23.105], [2.576, 7.853, 22.828], [4.313, 6.579, 20.889], [2.267, 1.007, 17.22], [2.576, 1.129, 24.218], [7.929, 1.322, 20.804], [0.826, 7.519, 24.639], [0.605, 3.217, 15.056], [9.588, 7.199, 18.96], [3.848, 4.069, 12.143], [5.838, 6.795, 18.891], [6.588, 1.323, 15.99], [2.711, 6.896, 19.03], [1.826, 4.522, 18.841], [8.153, 9.474, 17.709], [1.027, 8.654, 10.27], [4.881, 0.376, 14.284], [5.537, 0.399, 12.415], [0.902, 2.5, 17.352], [4.238, 9.28, 21.049], [4.732, 1.769, 15.492], [2.675, 5.569, 17.2], [9.697, 9.996, 16.816], [9.67, 6.735, 16.664], [9.758, 5.323, 15.583], [8.208, 2.973, 14.532], [3.989, 4.153, 17.652], [0.677, 2.888, 19.334], [9.597, 1.719, 19.008], [6.015, 5.162, 16.677], [5.571, 9.019, 12.45], [7.846, 6.74, 17.218], [1.621, 2.631, 12.404]]}, "structure_after_r2SCAN": {"cell_angstrom": [10.5, 10.5, 30.0], "elements": "O Si Si O Si Si O O O O O O O O Si Si O Si O O Si O Si O O O O O O O O O Si Si Si Si O Si O O O O O O O O O Si Si Si O O Si O Si Si Si O O Si O Si O O O O O O O O Si O O O O Hf O Hf Hf O O Hf O O Hf O O O O O O O O O Hf O O O O Hf Hf O Hf Hf Hf O O Hf O Hf O O Hf Hf Hf O Hf O Hf Hf O Hf O O O O O O O O O O O O Hf O O Hf O O Hf Hf O O Ac O O O O O O O O O Nb O O Nb Nb Nb Nb O O O Nb O Ac O O O", "tags": "00111101010010011110101010000111100000111001111110000100010111100000100121211221211121122222111212121221122221222221121211111112212111122221121211111111111111111111111111", "positions_angstrom": [[3.792, 8.636, 7.747], [7.759, 6.128, 6.014], [9.389, 1.101, 9.426], [5.474, 3.417, 15.191], [-0.001, 8.725, 9.0], [2.038, 9.564, 11.11], [2.529, 9.743, 5.818], [4.072, 5.213, 9.935], [0.84, 8.974, 7.622], [9.671, 7.336, 9.09], [9.82, 1.981, 8.15], [0.315, 0.647, 6.13], [9.527, 10.002, 9.166], [5.934, 2.507, 5.724], [5.158, 8.145, 8.489], [8.368, 2.339, 13.082], [8.205, 3.476, 11.972], [3.207, 1.17, 9.127], [2.95, 1.808, 15.599], [5.305, 6.587, 8.106], [0.578, 1.447, 11.981], [7.894, 6.068, 7.625], [4.763, 5.206, 11.387], [7.062, 10.428, 5.678], [5.818, 0.596, 10.586], [6.581, 5.103, 5.566], [7.075, 1.338, 7.876], [5.059, 8.904, 5.441], [7.426, 7.683, 5.605], [5.007, 8.239, 10.087], [4.054, 1.498, 12.311], [7.978, 1.407, 10.066], [7.426, 4.097, 10.652], [0.003, 4.905, 6.153], [1.467, 10.311, 6.903], [2.9, 5.617, 5.947], [6.392, 8.9, 7.746], [5.436, 4.038, 6.032], [1.286, 6.939, 17.497], [4.515, 6.587, 12.178], [6.347, 3.156, 9.866], [0.161, 3.307, 6.0], [8.515, 2.015, 5.827], [6.375, 5.136, 11.35], [3.032, 8.608, 11.932], [0.039, 1.576, 10.506], [2.904, 2.488, 10.097], [8.139, 2.132, 16.069], [6.334, 1.575, 9.307], [7.073, 1.446, 6.258], [10.377, 5.223, 7.752], [4.625, 1.343, 8.456], [3.629, 8.592, 6.111], [8.575, 4.907, 9.81], [6.535, 8.962, 6.107], [9.963, 1.967, 6.53], [4.356, 5.309, 8.371], [1.241, -0.004, 12.199], [9.2, 5.596, 5.432], [3.182, 2.686, 11.672], [2.994, 10.435, 10.17], [4.528, 8.092, 11.624], [9.911, 1.747, 13.084], [1.372, 5.433, 5.479], [4.016, 4.548, 5.36], [2.956, 5.472, 7.573], [5.168, 4.098, 7.647], [2.117, 0.875, 7.977], [9.504, 1.19, 16.112], [3.246, 7.139, 5.54], [9.157, 5.873, 8.605], [7.28, 1.166, 12.956], [4.641, 7.617, 24.802], [6.512, 4.2, 19.13], [1.143, 10.431, 24.757], [6.517, 0.288, 20.661], [4.325, 6.653, 16.782], [1.143, 3.811, 23.267], [4.643, 9.063, 23.28], [9.924, 4.294, 19.216], [6.395, 5.226, 22.786], [2.858, 5.482, 20.714], [4.725, 1.335, 20.798], [8.288, 9.334, 20.927], [4.642, 3.81, 23.269], [1.144, 6.661, 20.896], [10.698, 9.811, 18.869], [6.394, 10.476, 22.796], [1.142, 5.176, 24.742], [8.14, 10.43, 24.756], [8.145, 5.177, 24.742], [2.893, 5.225, 22.786], [8.144, 4.127, 21.134], [1.352, 10.161, 16.643], [2.925, 0.342, 20.742], [8.14, 2.373, 24.798], [4.539, 4.078, 20.924], [8.14, 7.617, 24.801], [8.143, 3.213, 17.263], [6.391, 6.472, 24.372], [7.857, 8.027, 19.169], [4.64, 2.371, 24.8], [1.143, 9.064, 23.282], [4.864, 2.749, 19.212], [8.198, 2.914, 19.433], [2.893, 2.696, 22.985], [9.893, 7.95, 22.99], [8.142, 9.064, 23.281], [9.891, 10.476, 22.8], [6.318, 5.498, 20.68], [6.391, 7.95, 22.989], [2.892, 10.477, 22.798], [9.892, 6.471, 24.372], [9.891, 1.229, 24.381], [2.892, 6.472, 24.372], [1.188, 9.353, 21.132], [9.837, 5.649, 20.698], [1.142, 2.373, 24.797], [9.934, 0.231, 20.633], [6.392, 1.225, 24.379], [6.232, 9.36, 19.267], [4.621, 8.149, 19.634], [2.292, 4.893, 15.811], [3.003, 9.613, 19.084], [1.154, 4.069, 21.167], [6.586, 1.686, 19.155], [1.108, 1.458, 20.9], [9.891, 2.698, 22.987], [4.646, 10.429, 24.754], [9.896, 8.394, 15.95], [4.643, 5.176, 24.742], [8.04, 6.631, 20.757], [4.571, 1.373, 17.534], [2.826, 1.954, 19.315], [1.283, 8.101, 19.408], [9.893, 5.225, 22.785], [6.39, 2.697, 22.986], [8.141, 3.812, 23.268], [2.893, 7.951, 22.99], [4.627, 6.655, 21.076], [2.558, 1.03, 17.391], [2.892, 1.227, 24.38], [8.241, 1.394, 20.95], [1.142, 7.617, 24.801], [0.844, 3.175, 15.129], [9.903, 7.22, 19.136], [3.924, 4.041, 12.147], [6.127, 6.845, 19.058], [6.854, 1.208, 16.089], [3.036, 6.942, 19.191], [2.133, 4.571, 19.01], [8.461, 9.545, 17.918], [1.003, 8.674, 10.274], [5.048, 0.416, 14.34], [5.61, 0.403, 12.427], [1.206, 2.528, 17.518], [4.536, 9.357, 21.217], [5.006, 1.736, 15.62], [2.953, 5.597, 17.33], [9.978, 10.017, 16.963], [9.964, 6.729, 16.878], [9.98, 5.308, 15.812], [8.363, 2.944, 14.626], [4.296, 4.2, 17.802], [0.983, 2.936, 19.473], [9.9, 1.771, 19.158], [6.327, 5.219, 16.766], [5.565, 9.023, 12.464], [8.136, 6.789, 17.437], [1.687, 2.605, 12.418]]}, "run_times": ["melt and quench of 2 cells with the learned potential PET-MAD, 64 runs (170 atoms): 3,037 to 6,193 s each on 4 vCPUs (AMD EPYC, Intel Xeon).", "r²SCAN relaxation, 128 runs (170 atoms): 350 to 2,711 s each on 16 vCPUs (AMD EPYC, Intel Xeon).", "HSE06 single point, 4 runs (170 atoms): 1,071 to 3,193 s each on 16 vCPUs (AMD EPYC, Intel Xeon)."]}